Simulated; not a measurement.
{"formula": "Ag3Cr2O8", "space_group": "Cmce", "property": "lattice thermal conductivity", "of": {"temperature_K": 300}, "method": {"name": "harmonic phonons by finite displacements in r²SCAN", "program": "Our DFT code for the forces and phonopy 4.13 for the interpolation, with our own scripts for the force constants and sums", "known_error": "In our tests of r²SCAN, 11 of 136 crystals with a measured structure had an imaginary mode, and in 7 crystals whose lowest mode was at 20i to 73i cm⁻¹, VASP's lay within 9 cm⁻¹ of it."}, "notes": ["The electrons are smeared by 0.15 eV, which weakens any anomaly that comes from the Fermi surface.", "The k-points can move a metal's low modes far: in our tests a denser mesh raised one by half in one metal, and made a large imaginary one real in another.", "The spectrum is that of this magnetic state, and weak moments that the real metal lacks could hide an instability.", "Wavevectors q are in the reciprocal axes of the conventional cell. After ≡ comes the shortest equivalent one.", "The remaining notes are on the crystal's structure and ground state.", "Without a U, r²SCAN can turn an insulating oxide or halide with moments into a metal.", "r²SCAN can give a metal moments that are too large, or that the real one lacks, and can choose the wrong order."], "caution": "The crystal's structure or ground state is in some doubt; see the notes after the results.", "structure": {"cell": {"a": 6.709, "b": 12.321, "c": 8.462}, "sites": [["Ag", "4a", 0, 0, 0], ["Ag", "8e", 0.25, 0.1289, 0.25], ["Cr", "8f", 0, 0.1288, 0.614], ["O", "8f", 0, 0.0222, 0.7357], ["O", "8f", 0, 0.2423, 0.7163], ["O", "16g", 0.203, 0.1238, 0.5038]], "relaxed_in": "r²SCAN", "starting_structure": "a calculated one from the Alexandria database"}, "values": {"conductivity_W_per_m_K": null}, "ground_state": {"method": "r²SCAN", "program": "our DFT code", "energy_above_hull_meV_per_atom": 23, "magnetic_order": "ferromagnetic", "kind_of_order_is_decided_in_this_method": false}, "notes_on_the_results": {"notes": ["No conductivity was calculated, since the Boltzmann equation needs every phonon to be real.", "There are imaginary modes at 2 of the 6 wavevectors that were calculated. The lowest calculated mode is 46i cm⁻¹ at the zone-boundary point q = (1, 0, 0) ≡ (0, 1, 0). It has 43% of its kinetic energy on O, 29% on Ag and 28% on Cr. O moves furthest. So in r²SCAN the crystal would distort at 0 K, but that functional can invent such a mode in a magnetic metal. In our test it gave a stable ferromagnet (hcp Co) a mode of about 250i cm⁻¹ in two codes, where PBEsol has a real one at 266 cm⁻¹.", "The remaining notes are on the crystal's structure and ground state.", "The magnetic order is undecided, since the lowest states are too close to rank with confidence.", "The ground state's Fermi level lies about 0.5 eV below a gap of about 1.2 eV, with 2 holes between them for every 26 atoms."]}, "run_times": {"this_property": ["Our DFT code, r²SCAN single point, 184 runs (spin-polarised): from 61 s (26 atoms, 128 k-points) to 19 min (52 atoms, 128 k-points) on 16 vCPUs, summing to 19 h.", "phonopy, phonon spectrum and thermal properties from given force constants (26 atoms): 3 s on 4 vCPUs (AMD EPYC).", "phonopy, phonon density of states from given force constants (26 atoms): 2 s on 4 vCPUs (AMD EPYC).", "Together these used 306 vCPU-hours."]}}